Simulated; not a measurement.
{"formula": "NiRh4Pd", "space_group": "P4/mmm", "property": "magnetic ground state among collinear orders", "method": {"name": "r²SCAN", "program": "dft", "known_error": "On metals of V to Ni other than oxides and halides in our tests, it told rightly whether a magnet has a net moment or is an antiferromagnet in 82 of 96, made strong magnets' net moments 14% too large on average, and gave moments to 13 of 22 that have no magnetic order. Its competing phases and elements may have used any of our builds. Put on one zero, their energies agreed within 0.13 meV per atom in nine of ten, but about one magnetic run in fifty ended in another state."}, "notes": ["The moments are spins alone, and a site's is that within a sphere whose radius is about 0.4 of its atom's shortest bond.", "A label such as Rh1 counts that element's sites, in the structure's order.", "The polarisation is averaged over about 0.1 eV.", "Moments that are too large can reverse the polarisation's sign, as they do in iron.", "In our tests r²SCAN made most magnetic metals' net moments too large, a few by over half. A weak moment can be several times too large, and even a large one may not be real."], "caution": "Some of these results are doubtful; see the notes after them.", "values": {"magnetic_order": "ferromagnetic", "kind_of_order_is_decided_in_this_method": false, "net_moment_μB_per_formula_unit": 3.37, "magnetisation_T": 0.48, "site_moments_μB": {"Ni": 0.96, "Rh1": 0.48, "Rh2": 0.65, "Pd": 0.27}, "spin_polarisation_at_fermi_level_percent": 12, "list_of_orders": [{"order": "spins opposed in none of the Ni–Ni pairs at 2.68 Å, none of the Ni–Rh1 pairs at 3.63 Å and all of the Rh1–Rh1 pairs at 4.00 Å", "energy_meV_per_magnetic_atom": -1.2}, {"order": "parallel spins", "energy_meV_per_magnetic_atom": 0}, {"order": "spins opposed in none of the Ni–Ni pairs at 2.68 Å, all of the Ni–Rh1 pairs at 3.63 Å and none of the Rh1–Rh1 pairs at 4.00 Å (0.7 μB on Ni and 0.3 μB on only half of the Rh)", "energy_meV_per_magnetic_atom": 6.6}]}, "structure": {"cell": {"a": 2.684, "c": 11.266}, "sites": [["Ni", "1a", 0, 0, 0], ["Rh", "2g", 0, 0, 0.3225], ["Rh", "2h", 0.5, 0.5, 0.1572], ["Pd", "1d", 0.5, 0.5, 0.5]], "relaxed_in": "r²SCAN", "starting_structure": "a calculated one from the Alexandria database"}, "ground_state": {"method": "r²SCAN", "program": "dft", "energy_above_hull_meV_per_atom": 71}, "notes_on_the_results": {"notes": ["By their coarse meshes of k-points, the list's energies can be several meV off.", "The magnetic order is undecided, since the lowest states are too close to rank with confidence. One of them has a net moment of 0.5 μB per formula unit, and the values are for another.", "This is the lowest state found from 31 collinear starts. The list's distances and energies, per magnetic atom, are from rougher runs with fewer k-points, on the structure relaxed from parallel spins. With the two compared states relaxed and with the full k-points, the best other state (spins opposed in none of the Ni–Ni pairs at 2.68 Å, all of Ni–Rh1 at 3.63 Å and none of Rh1–Rh1 at 4.00 Å) lies 1.9 meV per magnetic atom higher. The list leaves out further states, from +10.7 up. The atoms that count as magnetic here are all of the Ni and half of the Rh."]}}